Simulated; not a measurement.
{"formula": "Ti3Au2In3", "space_group": "P-62m", "property": "Bader charges", "method": {"name": "r²SCAN, with Bader's analysis of the density", "program": "our DFT code", "known_error": "In our tests on over 100 crystals, our DFT code's and VASP's mean charges of an element differed by 0.01 e in the median, and by about 0.3 e at most, in perchlorates, where our DFT code's match a calculation with all the electrons."}, "notes": ["A Bader charge is not an oxidation state: in a salt it's usually smaller, and in an alloy it also counts how the atoms share the space.", "Our own script averages the atoms' charges, and gives any maximum of the density on a bond between two like atoms of a non-metal or metalloid to those atoms.", "Electrons between the atoms, as in an electride, count as an atom's unless the density has a maximum there.", "The values leave out spin–orbit coupling.", "The remaining notes are on the crystal's structure and ground state.", "r²SCAN can give a metal moments that are too large, or that the real one lacks, and can choose the wrong order."], "caution": "The crystal's structure or ground state is in some doubt; see the notes after the results.", "structure": {"cell": {"a": 7.524, "c": 3.095}, "sites": [["Ti", "3f", 0.3934, 0, 0], ["Au", "2d", "1/3", "2/3", 0.5], ["In", "3g", 0.761, 0, 0.5]], "relaxed_in": "r²SCAN", "starting_structure": "a calculated one from the Alexandria database"}, "values": {"mean_charges_e": {"Ti": 1.29, "Au": -1.5, "In": -0.29}, "mean_basin_volumes_Å3": {"Ti": 11.8, "Au": 24.0, "In": 22.8}}, "ground_state": {"method": "r²SCAN", "program": "our DFT code", "energy_above_hull_meV_per_atom": 20, "magnetic_order": "ferrimagnetic", "kind_of_order_is_decided_in_this_method": false}, "notes_on_the_results": {"notes": ["The remaining notes are on the crystal's structure and ground state.", "The magnetic order is undecided, since the lowest states are too close to rank with confidence.", "A non-collinear magnetic order, of which none was calculated, is likely to be lower."]}, "run_times": {"this_property": ["Our DFT code, r²SCAN single point with Bader charges (8 atoms, 768 k-points, spin-polarised): 78 s on 16 vCPUs (AMD EPYC)."]}}